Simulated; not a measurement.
{"formula": "Ba(OH)2·H2O", "space_group": "Pmc2_1", "property": "one free layer's structure and bands, and the energy to peel it off the crystal", "method": {"name": "r²SCAN+rVV10, with HSE06 for the gap that is marked so", "program": "dft", "known_error": "In our tests its exfoliation energies lay within the wide scatter of measurements for three crystals and 35% under the one measurement for a fourth, the gaps of 11 monolayers were on average a fifth narrower than tunnelling spectra give on a substrate (which itself narrows them), and the ionisation energies of three dichalcogenides were within 0.15 eV of the usual values on a substrate, so that with the narrow gaps their affinities came out 0.4 to 0.6 eV too large, while wide-gap BN's ionisation energy was 1.5 eV too small. Those tests were all without HSE06."}, "notes": ["The layers touch through hydrogen atoms and may be held by hydrogen bonds, which hold none of the crystals in our tests.", "The layer's values leave out spin–orbit coupling.", "The shortest contact between the crystal's layers is O–H.", "The layer was relaxed with about 14 Å of vacuum between its images, keeping its symmetry, and wasn't tested for distortions or unstable vibrations. Its cell is converged to about 0.3% by its stress, with any steps made between relaxations in fixed cells.", "The space group and the ground state are the bulk crystal's, as are the sizes of the errors in the later notes, though their warnings about the method hold for the layer too.", "The remaining notes are on the crystal's structure and ground state.", "The gap in r²SCAN+rVV10 is typically 20 to 30% too narrow, by our tests."], "caution": "Some of these results are doubtful; see the notes after them.", "values": {"exfoliation_energy_meV_per_Å2": null, "exfoliation_energy_without_relaxing_the_layer_meV_per_Å2": 163.1, "layer_band_gap_eV": null, "layer_spacing_in_the_crystal_Å": 6.26, "shortest_contact_between_layers_Å": 1.63}, "structure": {"free_layer": {"layer_group_in_its_standard_setting": "pm2_1b", "cell": {"a": 3.801, "b": 7.018, "gamma": 90.0}, "columns": ["element", "x", "y", "height_Å"], "atoms": [["Ba", 0.0, 0.0491, -0.812], ["Ba", 0.0, 0.5491, 0.812], ["O", 0.5, 0.1945, -2.512], ["O", 0.0, 0.4466, -1.898], ["O", 0.5, 0.7634, -0.56], ["O", 0.5, 0.2634, 0.56], ["O", 0.0, 0.9466, 1.898], ["O", 0.5, 0.6945, 2.512], ["H", 0.5, 0.1697, -3.458], ["H", 0.2047, 0.3734, -2.251], ["H", 0.7953, 0.3734, -2.251], ["H", 0.5, 0.6952, -1.399], ["H", 0.5, 0.1952, 1.399], ["H", 0.2047, 0.8733, 2.251], ["H", 0.7953, 0.8733, 2.251], ["H", 0.5, 0.6697, 3.458]], "relaxed_in": "r²SCAN+rVV10"}, "bulk_crystal": {"cell": {"a": 3.914, "b": 6.259, "c": 6.77}, "sites": [["Ba", "2a", 0, 0.1503, 0], ["O", "2a", 0, 0.2925, 0.3934], ["O", "2b", 0.5, 0.0613, 0.7176], ["O", "2b", 0.5, 0.4717, 0.0336], ["H", "2b", 0.5, 0.1916, 0.6407], ["H", "2b", 0.5, 0.4843, 0.1759], ["H", "4c", 0.2004, 0.3732, 0.448]], "relaxed_in": "r²SCAN+rVV10", "starting_structure": "a calculated one from the Materials Project"}}, "ground_state": {"method": "r²SCAN+rVV10", "program": "dft", "energy_above_hull_meV_per_atom": 0, "magnetic_order": "none"}, "notes_on_the_results": {"notes": ["As the free layer relaxes it breaks or forms bonds (Ba–H goes from 3.43 to 2.80 Å), so it's no longer the crystal's layer. So the relaxed layer's figures are unreliable, and none is given as a value. Its structure is given as its runs left it.", "The layer changes its shape when it's freed, with atoms moving by up to 1.0 Å.", "Where the edges lie is less sure than the gap, since other valleys may come close.", "In HSE06, by the DFT code, at the same positions and without spin–orbit coupling, the layer's gap is 5.69 eV, direct or nearly so. The crystal's gap in HSE06 is 6.16 eV.", "The lowest empty level lies so near the vacuum's that it may be a diffuse state, which spreads out from the layer's faces. Its depth, and so the gap and the affinity, can depend much on the functional."]}, "run_times": {"this_property": ["r²SCAN+rVV10 single point, 9 runs (16 atoms): from 11 s (120 k-points) to 24 s (24 k-points, cell with vacuum) on 4 vCPUs (AMD EPYC), summing to 2.7 min.", "r²SCAN+rVV10 relaxation in a fixed cell, 7 runs (16 atoms): from 8 s (24 k-points, cell with vacuum, 4 steps) to 20 s (24 k-points, cell with vacuum, 13 steps) on 16 vCPUs (AMD EPYC), summing to 91 s.", "r²SCAN+rVV10 single point with band energies, 2 runs (16 atoms, 24 k-points, cell with vacuum): 11 s (bands at 17 k-points) and 13 s (bands at 45 k-points) on 16 vCPUs (AMD EPYC).", "HSE06 single point with band energies, 2 runs (16 atoms): 18 s (45 k-points, bands at 3 k-points) and 21 s (15 k-points, bands at 4 k-points, cell with vacuum) on 16 vCPUs (AMD EPYC).", "Together these used 52 vCPU-minutes."]}}